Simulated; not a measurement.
{"formula": "Na2PaNpTe4", "space_group": "P2/m", "property": "orbital make-up of the electronic states", "method": {"name": "r²SCAN+rVV10, with Löwdin's projections of the states", "program": "our DFT code", "known_error": "In our tests on 61 crystals, our DFT code and VASP agreed within 0.05 eV on a centre and 1 point on a share nine times in ten, but another choice of orbitals often changes a share by 10 to 60% of itself, and typically moves a centre by 0.1 eV, or by 0.3 for an early metal's d and 0.7 for a metal's p."}, "notes": ["Our DFT code projects the states on free atoms' orbitals, made orthogonal by Löwdin's method, and our own script averages over energy, so counts and shares are approximate.", "A shell's centre is the mean energy of the middle 80% of its filled states, over all its element's atoms, and its marks are the means around their 10% and 90% points. Its count includes its share of the bonds, so a formally empty shell has one too.", "Energies are from the Fermi level, and states are counted down to −12 eV, or −17 for Pa 6d, Np 6d, Te 5s and Te 5p. A shell may have gaps between its marks, so its centre is a mean and needn't be a level. Weight in a distant band can pull a mark far out, and the centre too.", "In reality the 5f states of Pa and Np are much changed by spin–orbit coupling and by correlation, which are left out, so their figures are only a rough guide.", "Densities of states are of both spins, and are converged to about 5%, except beside narrow peaks and in dips. Those at the Fermi level are averaged over about 0.1 eV, so beside a steep edge they take in its tail.", "The rest of the states lies in shells that aren't named, such as most elements' outer s, or in no orbital, as between the atoms. Most metals' empty p shells aren't projected on, so their neighbours' counts and shares take in part of that weight.", "The d shells of Pa and Np are wide enough to take in part of the neighbours' states, so their weight in the filled states and at the Fermi level can be too high.", "These states are calculated without spin–orbit coupling, which would split Te 5p.", "The remaining notes are on the crystal's structure and ground state.", "Few compounds of Pa have been made, so a missing competing phase is likelier than usual.", "A partly filled 5f shell has several states in r²SCAN, and a calculation can end in one that is up to 0.1 eV per atom above the lowest, with another gap and another ranking of the magnetic orders. In our tests, r²SCAN's volumes for metals with moments on uranium, plutonium or americium ran from 6% too small to 15% too large.", "The ground state's moments on protactinium and neptunium are the spins alone, without the orbital moments that spin–orbit coupling brings. The real moments on protactinium and neptunium, and their order, may be quite different, and in many such metals they vanish.", "DFT can miss strong correlation in the 5f bands of protactinium and neptunium, so the real states at the Fermi level may be quite different.", "r²SCAN+rVV10 can give a metal moments that are too large, or that the real one lacks, and can choose the wrong order."], "caution": "The crystal's structure or ground state is in some doubt; see the notes after the results.", "structure": {"cell": {"a": 7.737, "b": 4.39, "c": 7.941, "beta": 108.29}, "sites": [["Na", "1a", 0, 0, 0], ["Na", "1e", 0.5, 0.5, 0], ["Pa", "1f", 0, 0.5, 0.5], ["Np", "1g", 0.5, 0, 0.5], ["Te", "2m", 0.2466, 0, 0.7433], ["Te", "2n", 0.2489, 0.5, 0.2565]], "relaxed_in": "r²SCAN+rVV10", "starting_structure": "a calculated one from the Alexandria database"}, "values": {"filled_shells": {"Pa 6d": {"electrons_per_atom": 2.5, "centre_eV": null, "lower_mark_eV": null, "upper_mark_eV": -0.9}, "Pa 5f": {"electrons_per_atom": 1.9, "centre_eV": -0.81, "lower_mark_eV": -3.0, "upper_mark_eV": -0.1}, "Np 6d": {"electrons_per_atom": 2.1, "centre_eV": null, "lower_mark_eV": null, "upper_mark_eV": -1.2}, "Np 5f": {"electrons_per_atom": 4.2, "centre_eV": -1.45, "lower_mark_eV": -2.4, "upper_mark_eV": -1.2}, "Te 5s": {"electrons_per_atom": 1.7, "centre_eV": -11.6, "lower_mark_eV": -11.9, "upper_mark_eV": -10.8}, "Te 5p": {"electrons_per_atom": 4.6, "centre_eV": -3.23, "lower_mark_eV": -4.4, "upper_mark_eV": -2.3}}, "states_at_the_fermi_level_per_eV_per_atom": 0.29, "mean_states_per_eV_per_atom_in_ranges_from_the_fermi_level": {"−1.5 to 0 eV": 0.49, "−0.3 to 0 eV": 0.53, "0 to 0.3 eV": 0.28, "0 to 1.5 eV": 1.29}, "shares_at_the_fermi_level_percent": {"Pa 5f": 47, "Pa 6d": 17, "Np 6d": 17, "Te 5p": 7, "Np 5f": 7, "the rest": 4}, "states_at_the_fermi_level_per_eV_per_atom_of_its_element": {"Pa 6d": 0.39, "Pa 5f": 1.09, "Np 6d": 0.39, "Np 5f": 0.16, "Te 5s": 0.003, "Te 5p": 0.04}}, "ground_state": {"method": "r²SCAN+rVV10", "program": "our DFT code", "energy_above_hull_meV_per_atom": 11, "magnetic_order": "antiferromagnetic", "kind_of_order_is_decided_in_this_method": false}, "notes_on_the_results": {"notes": ["Part of Pa 6d lies far down, among the s bands, which pull its lower mark down to −10.5 eV, and can pull its centre too, which comes out at −3.94 eV, so neither is given as a value.", "Part of Np 6d lies far down, among the s bands, which pull its lower mark down to −10.8 eV, and can pull its centre too, which comes out at −3.98 eV, so neither is given as a value.", "Within 1.5 eV of the Fermi level the density of states, per eV and atom and averaged over about 0.1 eV, is highest (2.76) at +1.45 eV. Unaveraged, it is under 0.002, as in a gap or a very light band, from about −1.02 to −0.42 eV.", "The remaining notes are on the crystal's structure and ground state.", "The magnetic order is undecided, since the lowest states are too close to rank with confidence.", "Spin–orbit coupling takes the ground state's density of states at the Fermi level from 0.29 to 0.35 per eV per atom."]}, "run_times": {"this_property": ["Our DFT code, r²SCAN+rVV10 single point with density of states (16 atoms, 120 k-points, 675-point k-mesh for the density of states, spin-polarised): 8.0 min on 16 vCPUs (Intel Xeon)."]}}